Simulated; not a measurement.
{"formula": "K3CaPu2O9", "space_group": "P-3m1", "property": "magnetic ground state among collinear orders", "method": {"name": "r²SCAN", "program": "dft", "known_error": "On compounds of Ce, Yb and the actinides in our tests, it told rightly whether a magnet has a net moment or is an antiferromagnet in 29 of 41, and gave moments to 30 of 43 that have no magnetic order."}, "notes": ["The moments are spins alone, and a site's is that within a sphere whose radius is about 0.4 of its atom's shortest bond.", "A label such as O2 counts that element's sites, in the structure's order.", "The values with spin–orbit coupling rest on a further run, with no atom moved and the spins started along c. All the others leave it out. A small change in an actinide's spin doesn't show that the coupling matters little.", "A partly filled 5f shell has several states in r²SCAN, and a calculation can end in one that is up to 0.1 eV per atom above the lowest, with another gap and another ranking of the magnetic orders.", "The moments on plutonium are the spins alone, without the orbital moment, which opposes the spin and is usually as large or larger. The real moments on plutonium, and their order, may be quite different, or they may vanish.", "The fillings of the 5f orbitals in these states weren't compared, so some of the difference between them may not be a coupling of the spins.", "r²SCAN puts the filled 5f levels of plutonium too high and the empty ones too low, so the real gap may be much wider than r²SCAN's, as it was by 1.5 to 2 eV in our tests of three dioxides.", "With spin–orbit coupling a gap in r²SCAN is usually too narrow, so it needn't be nearer the real one than the gap without."], "caution": "Some of these results are doubtful; see the notes after them.", "values": {"magnetic_order": "ferrimagnetic", "kind_of_order_is_decided_in_this_method": true, "net_moment_μB_per_formula_unit": 1.0, "magnetisation_T": 0.05, "site_moments_μB": {"Pu": [2.0, -1.14], "O2": [0.07, -0.1]}, "with_spin_orbit": {"sizes_of_spin_moments_μB": {"Pu": {"from": 1.04, "to": 1.81}}, "net_spin_moment_μB_per_formula_unit": 0.9}, "without_it_on_the_same_k_points": {"sizes_of_spin_moments_μB": {"Pu": {"from": 1.14, "to": 2.0}}, "net_spin_moment_μB_per_formula_unit": 1.0}, "list_of_orders_from_another_structure_or_filling": [{"order": "the ground state's order (spins opposed in all of the Pu–Pu pairs at 4.24 Å, none at 6.00 Å, 1/3 at 6.03 Å and all at 6.06 Å)", "energy_meV_per_magnetic_atom": -24}, {"order": "spins opposed in 2/3 of the Pu–Pu pairs at 4.24 Å, none at 6.00 Å, 2/3 at 6.03 Å and all at 6.06 Å", "energy_meV_per_magnetic_atom": -7.2}, {"order": "spins opposed in 1/3 of the Pu–Pu pairs at 4.24 Å, none at 6.00 Å, all at 6.03 Å and none at 6.06 Å", "energy_meV_per_magnetic_atom": -7.1}, {"order": "spins opposed in 2/3 of the Pu–Pu pairs at 4.24 Å, none at 6.00 Å, all at 6.03 Å and none at 6.06 Å", "energy_meV_per_magnetic_atom": -6.6}, {"order": "parallel spins", "energy_meV_per_magnetic_atom": 0}]}, "structure": {"cell": {"a": 6.015, "c": 7.385}, "sites": [["K", "1a", 0, 0, 0], ["K", "2d", "1/3", "2/3", 0.3419], ["Ca", "1b", 0, 0, 0.5], ["Pu", "2d", "1/3", "2/3", 0.835], ["O", "3e", 0.5, 0, 0], ["O", "6i", 0.1791, 0.8209, 0.6844]], "relaxed_in": "r²SCAN", "starting_structure": "a calculated one from the Alexandria database"}, "ground_state": {"method": "r²SCAN", "program": "dft", "energy_above_hull_meV_per_atom": 24}, "notes_on_the_results": {"notes": ["By their coarse meshes of k-points, the list's energies can be several meV off.", "The runs in the list of orders had another structure, spin state or filling of the orbitals than the ground state, so their energies don't measure the coupling of its spins.", "Spins are opposed in all of the Pu–Pu pairs at 4.24 Å and in none at 6.01 Å. The pairs that O bridges at over 140° are Pu–O–Pu at 4.24 Å (180°), all opposed.", "This is the lowest state found from 20 collinear starts. The list's distances and energies, per Pu, are from rougher runs with fewer k-points, on one structure close to the final one. With the two compared states relaxed and with the full k-points, this state lies 25 meV per Pu below parallel spins. The list leaves out further states, from −0.2 up.", "Parallel spins gain 88 meV per Pu on leaving the crystal's symmetry, under which the electrons share a degenerate level's orbitals equally. That comes from filling some of those orbitals rather than others, together with the distortion, and mostly from the filling if the atoms hardly move. The comparison of the orders allows for it.", "Spin–orbit coupling, which the search of orders leaves out, splits an f shell's levels by itself, so the real crystal may gain nothing by distorting.", "A distortion to a lower symmetry strains the crystal by up to 0.3% and shifts atoms by up to 0.09 Å, which is averaged out in the structure that is given. Before that averaging, half of Pu has 6 O (3 at 1.96, 2 at 2.16 and 1 at 2.22 Å) and half has 6 O at 1.94 to 2.08 Å."]}}